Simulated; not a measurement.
{"material": "amorphous SiO₂/largely crystalline HfO₂ with an oxide layer of Pa", "family": "dipole layers between amorphous silica and largely crystalline hafnia", "design": {"dopant": "Pa", "codopant": null, "share": 50}, "added_cations_1e14_per_cm2": {"Pa": 7.26}, "method": "Learned potentials made this structure. NEP89 quenched the two films, and PET-MAD relaxed them, and then, with every mass set to 25 u, melted the middle of the stack at 5000 K, held it at 3200 K for 4.5 ps, cooled it to 1400 K in 9 ps and then to 100 K, and relaxed it. r²SCAN at 500 eV (PAW, Γ point, dipole correction) then relaxed it for up to 12 steps, towards 0.12 eV/Å. Atoms tagged 0 stayed where the potentials put them, and those tagged 2 moved as one body. The undoped stacks' and crystalline oxides' values were calculated beforehand in the DFT code, with the same PAW files. A threshold shift is the vacuum step of a blank, which is the same stack with a layer of HfO₂, less this stack's.", "check_against_measurements": "This method missed its check: for six elements, differences between mean shifts were 0.32 V off, where 0.25 was allowed and predicting no change gives 0.44. That supports a large change's direction, and not its size. The other quantities are unchecked. No measured shift was compared for Pa.", "limits": "There is no silicon channel, gate metal or fixed charge, and the layer was put at the interface by hand. The potentials have no explicit long-range electrostatics. PET-MAD's energies favour large dipoles more than r²SCAN's do, so it probably exaggerates differences between layers. The slab's free faces can set its gap. The melt's height is fixed by an assumed volume for each oxide, which the added thickness mostly repeats.", "note": "This is one small glass. Its step scatters from glass to glass by 0.6 to 1.2 V, depending on the layer, so only the mean of many is a prediction. A state's shares are as the DFT code divides it among the atoms, and another division would give other shares.", "zero_of_the_shifts": "The blank only adds HfO₂ to HfO₂, which should shift nothing, yet its vacuum step lies 0.26 ± 0.05 V from that of the stack with no layer, for an unknown cause. So the zero of these shifts is unsure by about that much, and those from the blank were mostly more negative than the measured ones.", "threshold_shift_of_all_cells_V": {"mean": -0.263, "standard_error": 0.056, "cells": 127, "mean_from_the_stack_with_no_layer": 0.001}, "r2SCAN": {"vacuum_step_hafnia_less_silica_eV": -2.092, "slab_gap_eV": 2.683, "highest_filled_state_shares": {"O": 0.85, "Si": 0.01, "Hf": 0.01, "Pa": 0.13}, "lowest_empty_state_shares": {"O": 0.15, "Si": 0.0, "Hf": 0.03, "Pa": 0.83}, "threshold_shift_V": 1.127, "largest_force_left_eV_per_angstrom": 0.091, "dopants": {"Pa": {"effective_coordination_number": 5.45, "oxygen_bond_angstrom": 2.176, "share_of_its_oxygens_on_Si": 0.36, "share_of_its_oxygens_on_Hf": 0.58}}, "Si_O_Si_bridges": 41, "oxygens_on_one_Si": 14, "O_O_bonds": 0}, "HSE06_on_that_structure": {"vacuum_step_hafnia_less_silica_eV": -2.26, "slab_gap_eV": 3.979}, "structure_from_the_learned_potentials": {"cell_angstrom": [10.5, 10.5, 30.0], "elements": "O Si Si Si O O O Si O O O O O O O Si O O Si Si O O Si O O Si O O Si O Si O Si O Si O O O Si O O O O O Si Si O O O Si O O O O Si O O Si O O O O O Si O Si O Si Si Si O O O O Hf O O O Hf Hf O Hf O Hf Hf O O Hf O O O O Hf O O O O Hf Hf O O O Hf O O Hf O O O O Hf O Hf Hf O O Hf Hf Hf O O O O O O O O O Hf O O Hf Hf Hf Hf O O O O Hf O O O O O O Pa O O O Pa O Pa O O Pa O O O Pa Pa O O O Pa Pa O O O O O O", "tags": "0001010110010101001110110111000101111000000100001001010101111010110001011212121111122222121211121222222211212221121212112122121111212212112221111111111111111111111111111111", "positions_angstrom": [[7.743, 0.365, 5.695], [9.655, 6.299, 8.314], [7.18, 1.645, 6.57], [8.553, 6.011, 11.027], [1.966, 5.513, 5.897], [2.799, 3.977, 9.821], [10.245, 7.582, 7.529], [1.679, 9.081, 10.377], [0.374, 10.399, 16.876], [6.762, 8.245, 5.5], [7.498, 1.3, 8.148], [0.508, 10.2, 10.67], [8.402, 5.485, 7.663], [6.052, 5.932, 15.026], [0.429, 5.288, 8.235], [8.22, 3.607, 14.07], [3.124, 0.401, 6.921], [3.268, 7.054, 7.659], [0.795, 6.476, 11.946], [2.227, 3.674, 11.292], [7.06, 6.478, 11.343], [9.973, 4.476, 5.944], [5.469, 6.842, 11.299], [4.717, 5.856, 12.357], [5.882, 6.712, 7.488], [7.528, 9.976, 14.188], [5.297, 8.317, 11.901], [7.192, 10.215, 10.277], [1.796, 0.036, 7.791], [5.55, 1.588, 6.371], [4.544, 6.226, 8.246], [1.169, 7.566, 10.759], [3.195, 3.532, 8.338], [9.124, 6.781, 9.729], [8.67, 2.907, 11.303], [8.516, 0.279, 20.361], [9.128, 2.938, 12.888], [1.057, 1.199, 8.686], [6.973, 10.341, 8.697], [4.412, 6.795, 5.361], [4.245, 4.676, 7.864], [9.366, 8.758, 5.509], [4.045, 2.17, 8.446], [3.376, 0.393, 16.757], [7.913, 9.271, 6.09], [8.308, 4.665, 6.266], [7.144, 5.593, 5.462], [2.264, 9.379, 8.837], [7.214, 2.236, 11.145], [2.872, 6.86, 6.082], [5.365, 10.351, 8.339], [4.818, 6.555, 9.821], [7.734, 9.245, 7.738], [2.846, 9.421, 11.41], [6.051, 6.814, 5.876], [9.632, 1.982, 10.394], [7.751, 3.126, 6.24], [9.457, 9.637, 16.55], [8.568, 10.4, 15.382], [5.27, 0.702, 11.919], [1.573, 7.243, 16.76], [1.903, 3.441, 7.326], [5.942, 10.069, 14.588], [0.908, 4.65, 6.803], [1.246, 4.951, 11.572], [6.827, 0.716, 11.533], [0.64, 10.018, 6.82], [0.274, 8.526, 6.329], [4.538, 0.976, 7.489], [0.57, 1.275, 10.249], [1.712, 7.989, 5.691], [2.373, 0.622, 13.848], [8.849, 7.392, 19.892], [2.053, 5.732, 22.818], [4.792, 2.252, 16.978], [10.026, 2.237, 22.611], [3.761, 8.719, 14.78], [2.054, 9.233, 22.82], [4.697, 2.401, 20.57], [4.819, 5.703, 20.386], [0.838, 8.943, 18.973], [10.122, 5.777, 20.489], [7.746, 0.307, 12.818], [3.519, 9.232, 24.218], [6.184, 0.489, 23.116], [7.299, 2.24, 22.819], [4.771, 5.738, 22.634], [6.184, 7.486, 23.116], [7.762, 8.394, 13.837], [4.814, 0.486, 24.591], [4.035, 7.849, 17.398], [7.63, 3.989, 24.635], [7.004, 0.499, 18.847], [5.985, 0.498, 17.049], [0.709, 3.944, 20.938], [7.296, 9.238, 22.821], [4.195, 2.511, 14.99], [3.519, 2.231, 24.218], [8.776, 2.237, 24.199], [10.068, 7.487, 24.566], [7.628, 0.49, 24.634], [10.025, 5.736, 22.611], [3.518, 5.732, 24.216], [4.771, 9.237, 22.635], [5.698, 2.148, 18.885], [9.987, 9.153, 20.422], [2.371, 7.481, 24.634], [5.69, 0.468, 20.877], [2.371, 3.982, 24.634], [4.815, 7.483, 24.591], [0.94, 0.482, 23.099], [2.834, 2.853, 17.403], [2.427, 7.512, 18.66], [0.939, 3.982, 23.096], [6.799, 3.964, 13.388], [2.371, 0.481, 24.639], [4.968, 5.993, 16.893], [8.776, 5.736, 24.198], [2.054, 4.05, 18.984], [3.476, 5.532, 18.379], [10.07, 3.984, 24.567], [6.208, 9.097, 19.064], [10.067, 0.486, 24.566], [4.815, 3.985, 24.592], [3.301, 9.516, 19.235], [4.772, 2.239, 22.635], [3.462, 4.079, 20.44], [10.485, 2.315, 15.842], [4.806, 9.002, 20.528], [6.488, 7.925, 16.59], [2.054, 2.23, 22.82], [7.443, 7.523, 18.438], [0.939, 7.483, 23.096], [8.775, 9.236, 24.199], [4.853, 9.384, 16.333], [7.298, 5.737, 22.819], [0.527, 4.613, 17.101], [3.53, 7.312, 20.419], [7.629, 7.486, 24.633], [6.184, 3.988, 23.117], [10.024, 9.236, 22.611], [8.535, 9.498, 17.939], [0.561, 0.482, 20.79], [5.982, 7.416, 21.066], [3.521, 5.559, 15.454], [7.891, 2.846, 15.476], [4.128, 9.762, 13.016], [9.124, 4.874, 14.733], [0.577, 7.549, 21.111], [2.98, 1.625, 19.789], [1.945, 2.031, 15.149], [8.614, 4.42, 10.75], [1.853, 0.469, 18.474], [1.58, 4.035, 14.444], [3.368, 3.498, 12.43], [4.711, 4.406, 13.839], [8.224, 5.978, 17.184], [9.586, 8.098, 15.964], [1.513, 2.202, 11.204], [9.224, 3.578, 16.983], [9.601, 2.252, 20.301], [1.403, 6.866, 13.39], [1.14, 5.886, 19.239], [5.99, 6.179, 18.767], [1.343, 5.898, 15.348], [7.996, 6.833, 15.19], [9.645, 6.421, 12.175], [9.009, 4.245, 19.652], [5.502, 4.058, 16.851], [5.944, 4.009, 21.023], [0.565, 2.418, 18.723], [8.441, 1.95, 18.347]]}, "structure_after_r2SCAN": {"cell_angstrom": [10.5, 10.5, 30.0], "elements": "O Si Si Si O O O Si O O O O O O O Si O O Si Si O O Si O O Si O O Si O Si O Si O Si O O O Si O O O O O Si Si O O O Si O O O O Si O O Si O O O O O Si O Si O Si Si Si O O O O Hf O O O Hf Hf O Hf O Hf Hf O O Hf O O O O Hf O O O O Hf Hf O O O Hf O O Hf O O O O Hf O Hf Hf O O Hf Hf Hf O O O O O O O O O Hf O O Hf Hf Hf Hf O O O O Hf O O O O O O Pa O O O Pa O Pa O O Pa O O O Pa Pa O O O Pa Pa O O O O O O", "tags": "0001010110010101001110110111000101111000000100001001010101111010110001011212121111122222121211121222222211212221121212112122121111212212112221111111111111111111111111111111", "positions_angstrom": [[7.743, 0.365, 5.695], [9.655, 6.299, 8.314], [7.18, 1.645, 6.57], [8.556, 5.944, 10.987], [1.966, 5.513, 5.897], [2.761, 3.994, 9.798], [10.245, 7.582, 7.529], [1.675, 9.027, 10.353], [0.498, 10.295, 16.653], [6.762, 8.245, 5.5], [7.498, 1.3, 8.148], [0.551, 10.176, 10.699], [8.402, 5.485, 7.663], [6.164, 5.847, 14.896], [0.429, 5.288, 8.235], [8.276, 3.455, 14.031], [3.124, 0.401, 6.921], [3.268, 7.054, 7.659], [0.763, 6.436, 11.914], [2.219, 3.646, 11.257], [7.058, 6.354, 11.332], [9.973, 4.476, 5.944], [5.473, 6.728, 11.298], [4.76, 5.711, 12.352], [5.882, 6.712, 7.488], [7.596, 9.896, 14.091], [5.315, 8.204, 11.907], [7.217, 10.178, 10.268], [1.796, 0.036, 7.791], [5.55, 1.588, 6.371], [4.544, 6.226, 8.246], [1.12, 7.517, 10.725], [3.195, 3.532, 8.338], [9.114, 6.771, 9.729], [8.671, 2.849, 11.229], [8.636, 0.144, 20.232], [9.148, 2.839, 12.805], [1.057, 1.199, 8.686], [6.973, 10.341, 8.697], [4.412, 6.795, 5.361], [4.245, 4.676, 7.864], [9.366, 8.758, 5.509], [4.045, 2.17, 8.446], [3.479, 0.216, 16.674], [7.913, 9.271, 6.09], [8.308, 4.665, 6.266], [7.144, 5.593, 5.462], [2.264, 9.379, 8.837], [7.196, 2.211, 11.089], [2.872, 6.86, 6.082], [5.365, 10.351, 8.339], [4.805, 6.51, 9.828], [7.734, 9.245, 7.738], [2.882, 9.255, 11.373], [6.051, 6.814, 5.876], [9.605, 1.896, 10.332], [7.751, 3.126, 6.24], [9.578, 9.507, 16.397], [8.638, 10.288, 15.286], [5.304, 0.631, 11.91], [1.701, 7.115, 16.667], [1.903, 3.441, 7.326], [6.013, 9.968, 14.493], [0.908, 4.65, 6.803], [1.242, 4.911, 11.595], [6.853, 0.687, 11.501], [0.64, 10.018, 6.82], [0.274, 8.526, 6.329], [4.538, 0.976, 7.489], [0.566, 1.238, 10.233], [1.712, 7.989, 5.691], [2.386, 0.464, 13.718], [8.987, 7.23, 19.711], [2.145, 5.551, 22.638], [4.893, 2.068, 16.785], [10.118, 2.055, 22.431], [3.862, 8.627, 14.704], [2.146, 9.051, 22.641], [4.798, 2.24, 20.396], [4.965, 5.526, 20.204], [0.96, 8.826, 18.793], [10.244, 5.626, 20.302], [7.803, 0.301, 12.772], [3.611, 9.05, 24.038], [6.276, 0.307, 22.936], [7.391, 2.058, 22.639], [4.863, 5.556, 22.454], [6.276, 7.305, 22.937], [7.852, 8.333, 13.705], [4.906, 0.304, 24.411], [4.194, 7.697, 17.318], [7.722, 3.807, 24.455], [7.116, 0.366, 18.706], [6.111, 0.348, 16.923], [0.769, 3.753, 20.773], [7.388, 9.056, 22.641], [4.228, 2.267, 14.831], [3.611, 2.049, 24.038], [8.868, 2.055, 24.019], [10.16, 7.305, 24.386], [7.72, 0.308, 24.454], [10.117, 5.554, 22.431], [3.61, 5.55, 24.036], [4.863, 9.055, 22.455], [5.79, 2.029, 18.703], [10.078, 8.986, 20.233], [2.463, 7.299, 24.454], [5.812, 0.309, 20.686], [2.463, 3.8, 24.454], [4.907, 7.301, 24.411], [1.031, 0.3, 22.919], [2.923, 2.642, 17.234], [2.543, 7.339, 18.525], [1.031, 3.8, 22.916], [6.831, 3.826, 13.409], [2.463, 0.3, 24.459], [5.102, 5.872, 16.732], [8.868, 5.554, 24.019], [2.181, 3.87, 18.783], [3.59, 5.351, 18.172], [10.162, 3.802, 24.387], [6.35, 8.939, 18.892], [10.159, 0.305, 24.387], [4.907, 3.804, 24.412], [3.413, 9.366, 19.126], [4.864, 2.057, 22.455], [3.589, 3.93, 20.248], [10.557, 2.276, 15.737], [4.952, 8.818, 20.349], [6.644, 7.805, 16.429], [2.146, 2.049, 22.64], [7.586, 7.362, 18.248], [1.031, 7.301, 22.916], [8.867, 9.054, 24.019], [4.982, 9.229, 16.227], [7.39, 5.555, 22.639], [0.665, 4.504, 16.975], [3.688, 7.123, 20.244], [7.721, 7.305, 24.453], [6.276, 3.806, 22.937], [10.116, 9.055, 22.431], [8.71, 9.362, 17.827], [0.681, 0.318, 20.571], [6.124, 7.234, 20.886], [3.645, 5.565, 15.279], [7.994, 2.695, 15.446], [4.154, 9.674, 12.939], [9.194, 4.724, 14.659], [0.699, 7.4, 20.916], [3.071, 1.518, 19.637], [1.963, 1.824, 15.068], [8.659, 4.362, 10.679], [1.989, 0.279, 18.36], [1.885, 3.876, 14.409], [3.43, 3.435, 12.31], [4.734, 4.223, 13.786], [8.33, 5.83, 16.992], [9.645, 7.959, 15.814], [1.474, 2.198, 11.184], [9.309, 3.522, 16.929], [9.752, 2.082, 20.142], [1.344, 6.834, 13.37], [1.299, 5.716, 19.116], [6.141, 5.995, 18.589], [1.483, 5.768, 15.251], [8.066, 6.712, 14.967], [9.618, 6.342, 12.165], [9.188, 4.142, 19.327], [5.508, 3.9, 16.542], [6.068, 3.832, 20.848], [0.661, 2.241, 18.566], [8.544, 1.833, 18.274]]}, "run_times": ["melt and quench of 2 cells with the learned potential PET-MAD, 64 runs (172 atoms): 2,159 to 5,336 s each on 4 vCPUs (AMD EPYC, Intel Xeon).", "r²SCAN relaxation, 128 runs (172 atoms): 265 to 5,356 s each on 16 vCPUs (AMD EPYC, Intel Xeon).", "HSE06 single point, 4 runs (172 atoms): 489 to 1,378 s each on 16 vCPUs (AMD EPYC, Intel Xeon)."]}